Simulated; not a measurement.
{"material": "amorphous Ta₈₄Zr₁₆ oxide", "family": "optical oxide films and glasses", "design": {"base": "Ta", "second": "Zr", "second_percent": 16, "third": null, "third_percent": 0, "fourth": null, "fourth_percent": 0}, "nominal_atomic_percent": {"O": 70.76, "Ta": 24.56, "Zr": 4.68}, "method": "One cell of this glass, which learned potentials quenched from the melt and DFT then relaxed. One cell's values scatter about the glass's. Springs kept the hot anions from pairing. So fast a quench leaves more disorder than a real glass has, and the composition may really crystallise or unmix. VASP then calculated the cells in r²SCAN+rVV10 at one k-point, without spin. A learned potential proposes how the ions follow a strain or a field, and directions in which it slides are pinned. That can leave one cell's modulus a fifth too high. The moduli are Voigt's averages, an upper bound. Neighbours are counted within 1.32 times the cation's usual distance to its three nearest anions, and their means are over the cations. The mean bond length averages each kind of bond's median. The formation energy is from the elements' crystals and molecules, with no correction. The electrons' responses are plain r²SCAN's. The spectrum is of independent electrons on a finer mesh, with the empty bands raised by HSE06's shift. Tauc's line is fitted where α is 30,000 to 200,000 per cm, and no gap is given where it ends well below the cells' lowest transitions. The index is at 633 nm, from ε∞ in a finite field, with that spectrum's dispersion.", "check_against_measurements": {"summary": "Against measurements on dense films and bulk glasses of oxides and oxynitrides, this method's mean error, and its root-mean-square error in a change, were: density 1% low and 5% (45 cases); Young's modulus 18% low and 21% (29 cases); index 1% high and 3% (34 cases); dielectric constant κ 3% low and 37% (76 cases); Tauc gap 13% low and 23% (31 cases, and 1 with no value). Over amorphous materials of all sorts, they were 1% high and 2% for 50 bond lengths, and 1% high and 13% for 53 coordination numbers. No formation energy or thermal conductivity was compared.", "properties": {"density": {"bar": "met", "least_change_taken_as_resolved": "12%"}, "Young's modulus": {"bar": "missed, with an error in a change of 21% (23% among films), against a bar of 11% and 64% for predicting no change", "least_change_taken_as_resolved": "26%"}, "refractive index": {"bar": "missed, with an error in a change of 4.1% among films, against a bar of 3.5% and 19% for predicting no change", "least_change_taken_as_resolved": "7%"}, "dielectric constant κ": {"bar": "missed, with an error in a change of 37% (45% among films), against a bar of 15% and 90% for predicting no change", "least_change_taken_as_resolved": "57%"}, "Tauc gap": {"bar": "missed, with an error in a change of 23%, against a bar of 9% and 39% for predicting no change", "least_change_taken_as_resolved": "26%"}, "mean bond length": {"bar": "missed, with an error in a change of 2.7% among films, against a bar of 2% and 22% for predicting no change", "least_change_taken_as_resolved": "4%"}, "mean coordination number": {"bar": "missed, with an error in a change of 13% (15% among films), against a bar of 10% and 69% for predicting no change", "least_change_taken_as_resolved": "17%"}}}, "atoms_in_the_cell": {"O": 70, "Ta": 24, "Zr": 5}, "density_g_per_cm3": 7.19, "youngs_modulus_gpa": 91.271, "mean_coordination": 5.897, "mean_bond_length_angstrom": 1.995, "formation_energy_ev_per_atom": -3.103, "static_dielectric_constant": 17.037, "refractive_index": 2.092, "tauc_gap_ev": 4.654, "bulk_modulus_gpa": 75.472, "shear_modulus_gpa": 35.146, "electronic_dielectric_constant": 4.206, "hse06_gap_between_levels_at_gamma_ev": 4.6, "failures": [], "structure_from_the_learned_potential": {"cubic_cell_side_angstrom": 11.16, "positions_angstrom": {"O": [[7.624, 9.139, 5.366], [5.779, 3.346, 2.776], [9.415, 2.733, 2.851], [2.47, 1.956, 8.329], [3.757, 0.349, 2.522], [9.558, 3.446, 5.242], [3.036, 2.713, 2.719], [9.218, 9.705, 7.43], [6.069, 1.313, 1.096], [0.655, 6.561, 10.096], [8.361, 6.766, 6.921], [1.715, 7.124, 1.239], [9.277, 10.609, 3.379], [4.59, 1.137, 6.998], [9.062, 1.175, 9.328], [8.889, 1.192, 1.079], [6.517, 2.385, 9.084], [7.682, 3.634, 0.096], [0.806, 1.591, 1.967], [7.027, 10.943, 7.961], [10.423, 3.687, 10.262], [3.943, 3.722, 5.544], [10.912, 10.588, 1.049], [4.39, 3.753, 8.01], [9.115, 5.986, 10.995], [3.692, 8.791, 5.879], [10.968, 0.607, 7.282], [10.762, 5.502, 6.953], [4.368, 3.575, 0.099], [2.675, 1.201, 5.119], [2.387, 7.706, 8.785], [2.486, 6.409, 6.796], [10.308, 9.864, 9.687], [1.344, 4.493, 8.724], [1.078, 2.779, 6.422], [3.235, 5.34, 2.865], [8.039, 4.847, 2.248], [6.894, 7.539, 0.665], [1.694, 10.353, 3.274], [8.221, 4.718, 8.338], [6.248, 5.411, 10.197], [1.341, 4.575, 0.938], [4.134, 8.276, 3.392], [4.262, 7.995, 0.414], [2.112, 9.478, 11.056], [3.377, 5.874, 10.268], [4.643, 8.585, 9.024], [5.865, 8.38, 6.846], [7.523, 10.446, 10.77], [4.99, 11.009, 9.935], [0.783, 1.28, 10.245], [10.53, 5.69, 1.938], [5.454, 5.696, 1.643], [9.032, 5.716, 4.731], [1.259, 7.19, 3.851], [7.449, 8.572, 9.108], [7.064, 1.033, 3.395], [0.94, 9.507, 5.85], [5.784, 9.616, 1.506], [11.132, 7.88, 7.825], [5.015, 6.5, 5.423], [4.967, 6.098, 7.997], [0.463, 4.486, 3.802], [0.074, 1.177, 4.282], [5.82, 10.308, 4.236], [6.902, 4.389, 6.14], [8.761, 0.854, 5.719], [9.891, 3.02, 7.628], [6.563, 7.622, 3.496], [1.428, 10.222, 8.685]], "Ta": [[7.78, 8.408, 7.246], [5.634, 0.86, 8.535], [9.709, 4.579, 3.456], [5.555, 0.105, 2.362], [7.905, 10.903, 4.565], [8.563, 10.583, 9.286], [11.004, 5.23, 0.026], [0.702, 10.637, 10.524], [3.95, 7.678, 7.54], [2.522, 7.629, 10.82], [2.085, 1.074, 3.293], [3.086, 2.325, 6.595], [10.571, 1.875, 5.912], [1.399, 5.712, 2.674], [9.033, 4.844, 6.609], [1.038, 6.262, 7.998], [4.621, 4.669, 9.708], [10.254, 0.762, 2.226], [5.38, 7.541, 1.996], [5.545, 8.45, 4.884], [4.241, 3.92, 2.004], [5.182, 4.896, 6.393], [7.467, 5.641, 0.555], [0.117, 9.734, 7.487]], "Zr": [[5.907, 9.18, 10.486], [8.463, 3.125, 9.414], [2.158, 8.832, 4.403], [7.555, 2.61, 1.866], [0.601, 2.641, 8.681]]}}, "structure_relaxed_by_dft": {"cubic_cell_side_angstrom": 11.098, "positions_angstrom": {"O": [[7.553, 9.101, 5.379], [5.77, 3.316, 2.814], [9.419, 2.72, 2.8], [2.422, 2.199, 8.429], [3.738, 0.36, 2.569], [9.552, 3.447, 5.156], [3.019, 2.725, 2.677], [9.14, 9.704, 7.394], [6.023, 1.322, 1.084], [0.717, 6.709, 10.038], [8.315, 6.721, 6.84], [1.88, 7.092, 1.128], [9.232, 10.542, 3.416], [4.404, 1.042, 7.08], [8.966, 1.188, 9.268], [8.81, 1.141, 1.086], [6.301, 2.433, 9.124], [7.553, 3.622, 0.108], [0.79, 1.601, 1.943], [6.933, 10.925, 7.964], [10.234, 3.445, 10.31], [3.922, 3.646, 5.411], [10.852, 10.462, 1.078], [4.366, 3.708, 7.818], [9.155, 5.865, 10.796], [3.619, 8.695, 5.908], [10.918, 0.678, 7.338], [10.71, 5.465, 6.891], [4.359, 3.599, 0.069], [2.632, 1.233, 5.132], [2.299, 7.791, 8.574], [2.535, 6.12, 6.917], [10.256, 9.807, 9.638], [0.878, 4.562, 9.01], [1.058, 2.815, 6.442], [3.286, 5.374, 2.782], [8.079, 4.846, 2.204], [6.939, 7.505, 0.738], [1.657, 10.334, 3.228], [8.079, 4.678, 8.232], [6.228, 5.465, 10.137], [1.432, 4.534, 0.803], [4.113, 8.258, 3.407], [4.313, 7.846, 0.463], [2.219, 9.443, 10.961], [3.37, 5.806, 9.947], [4.535, 8.275, 9.13], [5.805, 8.354, 6.874], [7.452, 10.382, 10.756], [4.898, 10.819, 9.931], [0.783, 1.225, 10.27], [10.575, 5.642, 1.794], [5.544, 5.62, 1.648], [9.084, 5.713, 4.648], [1.25, 7.202, 3.758], [7.405, 8.519, 9.091], [7.04, 1.036, 3.387], [0.905, 9.511, 5.802], [5.753, 9.529, 1.556], [10.987, 7.853, 7.732], [4.916, 6.495, 5.403], [5.105, 5.974, 7.878], [0.568, 4.482, 3.704], [0.073, 1.19, 4.269], [5.767, 10.297, 4.274], [6.909, 4.337, 5.946], [8.715, 0.899, 5.731], [9.764, 3.027, 7.555], [6.543, 7.57, 3.569], [1.435, 10.211, 8.633]], "Ta": [[7.74, 8.356, 7.229], [5.499, 0.831, 8.583], [9.764, 4.58, 3.358], [5.528, 0.115, 2.367], [7.856, 10.863, 4.587], [8.494, 10.522, 9.27], [11.066, 5.086, 10.898], [0.729, 10.522, 10.518], [3.932, 7.496, 7.479], [2.634, 7.611, 10.592], [2.064, 1.127, 3.305], [3.04, 2.389, 6.619], [10.494, 1.907, 5.888], [1.43, 5.759, 2.531], [8.975, 4.818, 6.522], [0.955, 6.286, 8.006], [4.69, 4.59, 9.564], [10.195, 0.744, 2.227], [5.375, 7.452, 2.05], [5.504, 8.439, 4.903], [4.259, 3.913, 1.975], [5.179, 4.824, 6.242], [7.518, 5.633, 0.517], [0.109, 9.738, 7.451]], "Zr": [[5.873, 9.046, 10.498], [8.325, 3.123, 9.365], [2.144, 8.828, 4.35], [7.528, 2.614, 1.879], [0.473, 2.521, 8.713]]}}, "run_times": ["melt and quench on the learned potential PET-MAD-S 1.6 (with VASP's single points, to correct its pressure), 6 runs (96 to 99 atoms): 4,918 to 5,820 s each on 4 vCPUs (AMD EPYC).", "r²SCAN+rVV10 relaxation in VASP, 6 runs (96 to 99 atoms): 675 to 1,423 s each on 16 vCPUs (AMD EPYC, Intel Xeon).", "r²SCAN response to a field in VASP, 4 runs (96 to 99 atoms): 1,618 to 2,740 s each on 16 vCPUs (AMD EPYC, Intel Xeon).", "r²SCAN response to a field in VASP (again, by damped steps, as the Born charges had missed their sum rule) (99 atoms): 4,318 s on 16 vCPUs (AMD EPYC).", "r²SCAN+rVV10 force constants in VASP, 4 runs (96 to 99 atoms): 504 to 664 s each on 16 vCPUs (AMD EPYC, Intel Xeon).", "r²SCAN+rVV10 elastic constants in VASP, 6 runs (96 to 99 atoms): 1,121 to 1,458 s each on 16 vCPUs (AMD EPYC).", "HSE06 levels in VASP, 4 runs (96 to 99 atoms): 208 to 358 s each on 16 vCPUs (AMD EPYC, Intel Xeon).", "r²SCAN optical spectrum in VASP, 4 runs (96 to 99 atoms): 808 to 982 s each on 16 vCPUs (AMD EPYC, Intel Xeon)."]}